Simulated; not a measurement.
{"formula": "C13H13AgN2O2S", "space_group": "P-1", "property": "refractive index and optical absorption", "method": {"name": "r²SCAN+rVV10 by independent particles, moved to HSE06's gap, without excitons, local fields, phonons or spin–orbit coupling", "program": "dft", "known_error": "In our tests on 54 crystals with direct gaps over 1.2 eV, it missed the refractive index measured below the gap by 3% on average, while Abbe numbers were about a quarter too high, and absorption near the edge was often only half the measured."}, "notes": ["Local fields would lower the index and the absorption most for light polarised perpendicular to its chains.", "The onsets share the error of HSE06's gap. In our tests on 80 compounds of Cu or Ag, HSE06 missed the measured gap by 0.35 eV on average, and was usually too narrow.", "Coordinates of k are in the reciprocal axes of the conventional cell.", "The remaining notes are on the crystal's structure and ground state.", "r²SCAN+rVV10 puts Cu's and Ag's filled d levels too high, so such a compound's gap is typically 0.6 to 1.1 eV too narrow, and can close."], "values": {"refractive_index_at_long_wavelengths": 1.8, "electronic_permittivity": 3.23, "refractive_index_at_589_nm": 1.84, "refractive_index_at_589_nm_by_polarisation": {"at 44° from b": 1.66, "at 54° from b": 1.91, "at 42° from c": 1.95}, "birefringence_at_long_wavelengths": 0.262, "birefringence_at_589_nm": 0.294, "abbe_number": 24, "onset_of_direct_absorption_at_1_per_μm_eV": 3.97, "onset_above_band_gap_eV": 0.35, "onset_of_direct_absorption_at_10_per_μm_eV": 4.75, "direct_absorption_at_589_nm_per_μm": 0, "efficiency_of_an_ideal_solar_cell_0.5_μm_thick_by_direct_absorption_percent": 0.0}, "structure": {"cell": {"a": 5.971, "b": 8.079, "c": 13.579, "alpha": 92.78, "beta": 94.7, "gamma": 102.02}, "sites": [["Ag", "1a", 0, 0, 0], ["Ag", "1d", 0.5, 0, 0], ["C", "2i", -0.004, 0.0983, 0.3647], ["C", "2i", 0.0122, 0.8152, 0.5454], ["C", "2i", 0.1728, 0.3722, 0.6049], ["C", "2i", 0.1876, 0.2769, 0.5092], ["C", "2i", 0.1937, 0.4656, 0.2361], ["C", "2i", 0.2092, 0.1015, 0.3292], ["C", "2i", 0.2757, 0.4638, 0.9039], ["C", "2i", 0.2953, 0.6244, 0.9478], ["C", "2i", 0.3988, 0.2763, 0.4723], ["C", "2i", 0.3668, 0.2729, 0.1248], ["C", "2i", 0.3741, 0.433, 0.172], ["C", "2i", 0.4108, 0.189, 0.3828], ["C", "2i", 0.4434, 0.4354, 0.8444], ["O", "2i", 0.0287, 0.8593, 0.1949], ["O", "2i", 0.4522, 0.9636, 0.2144], ["N", "2i", 0.1838, 0.1342, 0.1318], ["N", "2i", 0.4699, 0.7521, 0.9341], ["H", "2i", 0.0674, 0.4668, 0.5937], ["H", "2i", 0.0338, 0.3716, 0.2195], ["H", "2i", 0.1597, 0.9721, 0.6777], ["H", "2i", 0.1763, 0.8217, 0.5153], ["H", "2i", 0.1342, 0.3614, 0.9157], ["H", "2i", 0.1616, 0.5923, 0.2268], ["H", "2i", 0.0933, 0.2874, 0.6586], ["H", "2i", 0.1719, 0.6543, 0.9965], ["H", "2i", 0.25, 0.4592, 0.3144], ["H", "2i", 0.3423, 0.4383, 0.6378], ["H", "2i", 0.4352, 0.3088, 0.8114], ["H", "2i", 0.4258, 0.8101, 0.6464], ["H", "2i", 0.5555, 0.3462, 0.5141], ["S", "2i", 0.2242, 0.0009, 0.2125]], "relaxed_in": "r²SCAN+rVV10", "starting_structure": "a measured one from the Crystallography Open Database"}, "ground_state": {"method": "r²SCAN+rVV10", "program": "dft", "energy_above_hull_meV_per_atom": 230, "magnetic_order": "none"}, "notes_on_the_results": {"notes": ["Every transition is moved up by 1.01 eV, which makes the least direct gap 3.93 eV, as in HSE06. The band gap in HSE06 is 3.62 eV, and without phonons nothing is absorbed between the two.", "The transition across r²SCAN+rVV10's least direct gap, at a point near k = (0.05, −0.03, 0.08), is weak: its Kane energy 2|p|²/m is 0.03 eV, as a mean over polarisations. The first transition at that point whose mean Kane energy is 1 eV or more lies 1.52 eV higher.", "Some polarisation reaches 1 per μm at 3.93 eV, and at 4.71 eV all of them do, a spread of 0.78 eV. The first polarisation lies at 12° from b and the last at 37° from a, 43° apart.", "Up to 11 eV, the mean ε₂, smoothed, has peaks of 2.4 at 5.1 eV, 4.5 at 5.9 eV and 1.3 at 8.0 eV.", "The remaining notes are on the crystal's structure and ground state.", "Its volume ends 8% smaller than in the measured structure from which it began. The calculation leaves out thermal and zero-point expansion."]}, "run_times": {"this_property": ["HSE06 single point with band energies (64 atoms, 18 k-points, bands at 7 k-points): 53 s on 32 vCPUs (AMD EPYC).", "r²SCAN+rVV10 single point with independent-particle optics, 2 runs (64 atoms, 30 k-points): 39 s (1 k-point for the optics, 90 empty bands) and 11 min (154 empty bands) on 16 vCPUs (AMD EPYC).", "Together these used 3.7 vCPU-hours."]}}